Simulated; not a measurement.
{"formula": "ZnAlAsS", "space_group": "R3m", "property": "Raman spectrum", "method": {"name": "harmonic modes at Γ, from force constants, Born charges and Raman tensors by perturbation theory in r²SCAN, with Placzek's formula for a powder's areas at 532 nm and 300 K, off resonance", "program": "The DFT code, with our own scripts for the modes, their symmetries and their areas", "known_error": "In our tests on 40 insulators, half of 110 measured Raman lines were met within 1.4%, and nine in ten within 7%; the line of largest area was the one that is measured strongest in 8 of 10 crystals (whose spectra we took from memory), and no efficiency was set against a measured one."}, "notes": ["Strongest means of largest area. Widths aren't calculated, and a narrow line may stand taller.", "Only a few kinds of bond are examined in naming a mode's motion, so it may also stretch others.", "The remaining notes are on the crystal's structure and ground state.", "The gap in r²SCAN is typically 20 to 30% too narrow, by our tests."], "caution": "Some of these results are doubtful; see the notes after them.", "structure": {"cell": {"a": 3.932, "c": 19.068}, "sites": [["Zn", "3a", 0, 0, 0], ["Al", "3a", 0, 0, 0.4972], ["As", "3a", 0, 0, 0.8733], ["S", "3a", 0, 0, 0.3762]], "relaxed_in": "r²SCAN", "starting_structure": "a calculated one from the Alexandria database"}, "values": {"lines_allowed_by_symmetry": 6, "strongest_line_cm-1": 226, "strongest_line_percent_of_area": 32, "strongest_line_efficiency_1e-9_per_cm_per_sr": 200, "total_efficiency_1e-9_per_cm_per_sr": 640, "lines": [{"frequency_cm-1": 74, "symmetry": "E", "area_percent_of_strongest": 16, "kinetic_energy_and_motion": "Zn 43%, As 36%"}, {"frequency_cm-1": 226, "symmetry": "A1", "area_percent_of_strongest": 100, "kinetic_energy_and_motion": "Zn 67%"}, {"frequency_cm-1": 233, "symmetry": "E", "area_percent_of_strongest": 41, "kinetic_energy_and_motion": "S 75%, Zn 24%"}, {"frequency_cm-1": 264, "symmetry": "A1", "area_percent_of_strongest": 100, "kinetic_energy_and_motion": "As 48%, S 38%"}, {"frequency_cm-1": 382, "symmetry": "E", "area_percent_of_strongest": 44, "kinetic_energy_and_motion": "Al 75%, As 25%; stretches Al–As"}, {"frequency_cm-1": 409, "symmetry": "A1", "area_percent_of_strongest": 12, "kinetic_energy_and_motion": "Al 66%, S 33%; stretches Al–S"}], "optical_modes_by_where_symmetry_allows_them": {"Raman and infrared": "3A1 + 3E"}, "mean_electronic_permittivity": 6.76}, "ground_state": {"method": "r²SCAN", "program": "dft", "energy_above_hull_meV_per_atom": 3, "magnetic_order": "none"}, "notes_on_the_results": {"notes": ["The line at 264 cm⁻¹ is 100% as strong as the strongest, so a small error could make them change places.", "In the vibration at 226 cm⁻¹, with the largest move of an atom taken as 0.1 Å, the first-order changes of length include +0.06 Å for Zn–S (2.41 Å long) and −0.14 Å for Zn–As (2.42 Å long).", "With a least direct gap of only 1.82 eV in r²SCAN, the Raman strengths are rough, and in our test a gap of 1.2 eV gave ZnO the wrong strongest line. They grow fast as a gap narrows, so any error in the gap shows in them, and a laser of 2.33 eV that is near the real gap, or above it, gives other strengths, by resonance.", "Polar modes are given at their transverse frequencies, with only the Raman area that is scattered within about 15 cm⁻¹ of those. Their longitudinal and oblique waves scatter at other frequencies, up to 453 cm⁻¹, and are left out of the lines, the total and the shares.", "A separate calculation of its harmonic spectrum, by frozen waves, found no imaginary mode at its own wavevectors."]}, "run_times": {"this_property": ["r²SCAN DFPT Γ-point phonons, permittivity and Born charges with their ground state (4 atoms, 196 k-points, further k-points of its own for the field's response): 27 s on 4 vCPUs (AMD EPYC).", "r²SCAN DFPT Raman tensors and χ⁽²⁾ with their ground state (4 atoms, 6×6×6 k-mesh, 11×11×11 k-mesh for the density and further k-points of its own for the field's response): 1.8 min on 16 vCPUs (AMD EPYC).", "Together these used 30 vCPU-minutes."]}}